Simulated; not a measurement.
{"formula": "KAuTe", "space_group": "P6_3/mmc", "property": "electron–phonon coupling and superconductivity", "method": {"name": "An attempt at harmonic phonons and their coupling to the electrons by linear response in r²SCAN, without spin–orbit coupling, and then at the isotropic Eliashberg equations, with an assumed μ* of 0.13, the conventional value (arXiv:cond-mat/9604124), which we take at the phonons' root mean square energy", "program": "dft"}, "notes": ["The DFT code relaxed the crystal again in r²SCAN, where its volume is 3.3% larger and its cell's proportions change by 2%. Linear response gave its harmonic phonons and their coupling to the electrons, on a mesh that stands for a supercell 14 Å wide. The electrons' smearing of 0.4 eV, with which the phonons were calculated, can hide a weak charge-density wave. For the sums over the Fermi surface, the phonons and their coupling were interpolated onto a much denser mesh.", "Spin–orbit coupling is left out, which may matter with Au.", "The second relaxation and the linear response have no dispersion forces."], "caution": "Some of these results are doubtful; see the notes after them.", "values": {"electron_phonon_coupling_lambda": null, "superconducting_temperature_K": null}, "structure": {"cell": {"a": 4.696, "c": 9.538}, "sites": [["K", "2a", 0, 0, 0], ["Au", "2c", "1/3", "2/3", 0.25], ["Te", "2d", "1/3", "2/3", 0.75]], "relaxed_in": "r²SCAN+rVV10", "starting_structure": "a measured one from the Crystallography Open Database"}, "ground_state": {"method": "r²SCAN+rVV10", "program": "dft", "energy_above_hull_meV_per_atom": 0, "magnetic_order": "none"}, "notes_on_the_results": {"notes": ["No value is given. It is a semimetal or a poor metal, with a plasma energy of 0.7 eV in r²SCAN, whose few carriers depend too much on the functional and the mesh.", "The run's numbers follow all the same. They may be far off.", "Coupling: λ = 0.04, with 0.03 states per eV per atom at r²SCAN's Fermi level. The phonons that couple have a logarithmic mean of 10.1 meV and a root mean square of 13.5 meV, so λ⟨ω²⟩ = 8 meV². That product goes inversely as the mass of the atoms that move, so it weighs light atoms most, and compares the strength of scattering only between crystals of like masses. The highest phonon is 20.3 meV.", "Phonons under 14.5 meV give half of λ. By wavevector, the 1% of the zone that couples most strongly gives half. The three lowest of the 18 branches give 13%. By the atoms that move, K gives 0.01, Au gives 0.01 and Te gives 0.02.", "Transition: the isotropic Eliashberg equations give none down to 0.1 K with an assumed repulsion of μ* = 0.13, or even 0.10.", "The coupling makes the electrons 1 + λ = 1.04 times as heavy, and with that their heat capacity over the temperature is γ = 0.20 mJ/(mol K²) per formula unit. The bands alone give a plasma energy of E = 0.7 eV and a Fermi speed of v = 0.46 × 10⁶ m/s, in the mean over directions. With no isotropic transition, no gap, penetration depth or coherence length is given.", "With an eighth of the points on the mesh for the Fermi surface, λ comes out 11% lower. The density of states on the mesh for the Fermi surface is 4% above the converged one, so λ is probably about as much too high. The figure that is given for the states at the Fermi level is the converged one, and not the mesh's. The phonons' own mesh wasn't refined. At q = (0.5, 0, 0) and q = (0.5, 0, 0.5) in the reciprocal axes of the cell that is given, where a distortion would double the primitive cell, the phonons are merely interpolated, so an instability there could be missed. Correcting the interpolated phonons on a finer mesh of k-points moves λ by an estimated 20%, so it is rougher than usual.", "The remaining notes are on the crystal's structure and ground state.", "The ground state's bands, in r²SCAN+rVV10, touch or overlap only slightly, and that functional can close a real gap."], "on_the_method": {"known_error": "In our tests on 39 superconductors it gave 0.3 to 5.5 times the measured transition temperature, and typically 1.3 times, on 20 its λ was typically 1.5 times the value inferred from experiment, and a few metals that hardly superconduct, or don't, got transitions of up to 12 K. Those runs had passed the checks that this one failed."}}, "run_times": {"this_property": ["r²SCAN single point, 2 runs (6 atoms): 6 s (75 k-points) and 14 s (605 k-points) on 4 vCPUs (Intel Xeon).", "r²SCAN relaxation, 2 runs (6 atoms): 11 s (108 k-points, 5 steps) and 14 s (256 k-points, 3 steps) on 4 vCPUs (Intel Xeon).", "r²SCAN DFPT electron–phonon coupling with its ground state, Boltzmann resistivity and Eliashberg equations (6 atoms, 144 k-points, 18-point q-mesh, 3,888-point fine k- and q-mesh): 22 min on 16 vCPUs (Intel Xeon).", "Together these used 5.9 vCPU-hours."]}}